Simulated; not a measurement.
{"property": "migration barrier of a dopant or an impurity", "host": "LaAlO3", "host_structure": "rhombohedral", "guest": "Hf", "defect": "interstitial Hf", "charge": 4, "unpaired_electrons": 0, "choice_of_charge": "A rough first look in r²SCAN tried the charges +4, +3 and +2. This one was taken as the lowest of those over part of the gap. It needn't be the stable one at a given Fermi level.", "definition": "The highest point of the lowest path that was found on which the guest can travel without end in at least one direction, counted from the defect's lowest form (a form is a relaxed local minimum), at a fixed charge and spin. As for diffusion in equilibrium, the path needn't pass through that form, though a guest that starts there has to get out of it first. The guest may take a host atom's site while that atom stays beside it (within 3.3 Å for the lowest form, unless the path has a lower one, and about 4.7 Å on the way, or 0.3 Å more in the larger cell). It leaves out the energy to form the defect, and any trapping at others.", "method": "Plane-wave PAW DFT in our DFT code, on the host's r²SCAN lattice, with the supercell fixed and all atoms free. Forms were relaxed from many starts and joined by climbing-image elastic bands, in r²SCAN at 420 eV, in 80 sites with one mean-value k-point. The search then went on from its low forms and hops in 270 sites with the Γ point. In all it took 224 relaxations and 199 bands in r²SCAN. r²SCAN's barrier is from single points on the deciding structures, at 520 eV with one mean-value k-point. HSE06's adds to each of those the change from r²SCAN to HSE06 in the 80-site cell, where both relaxed the forms and the bands. HSE06 had no search of its own. The barrier has no spin polarisation. Single points at 420 eV, with the searches' k-points, then tested the lowest form and the highest saddle against r²SCAN's triplet and, if that lay under 2.5 eV above, against a start with opposite spins. Warnings about magnetism can come from those. A charged cell has a uniform background, and no correction, which would nearly cancel in a barrier. There is no zero-point, thermal, spin–orbit or added dispersion term.", "known_errors": "Against measured barriers of interstitials, r²SCAN missed 13 in covalent semiconductors, mostly silicon, by 0.11 eV on average (at worst 0.75 too low); 5 of H, Li and He in TiO₂, SnO₂ and In₂O₃ by 0.42 eV on average (at worst 1.15 too low); and 10 loosely measured ones, most in nitrides, by 0.43 eV on average (at worst 1.15 too low). HSE06 did about as well. None was of a halogen or in HfO₂, ZrO₂ or Al₂O₃, and a measured barrier can include trapping or be along a harder direction. The search can miss a lower form or path. A second one, with other random starts and twice the effort, moved 3 of 97 barriers by over 0.1 eV. VASP, on the same structures, came within 0.02 eV of 18 r²SCAN barriers of closed-shell defects in hosts with a gap, on average, and 0.11 at worst.", "doubts": ["Some of these results are doubtful; see the notes after them."], "migration_barrier_eV": {"r2SCAN": 3.2, "HSE06": 3.47}, "r2SCAN_barrier_is_for_travel": "in all three dimensions", "directions": {"about": "These are r²SCAN's as relaxed, and those by extent count from form A. Directions and planes are in the conventional cell, and stand for their equivalents, which together may span more dimensions than one path does. All but the lowest had a lighter search, and so are upper bounds.", "r2SCAN_barriers_by_extent_of_travel_eV": {"in all three dimensions": 3.2}, "if_it_never_rests_on_a_host_site": {"r2SCAN_barrier_eV": 1.21, "from_a_form_whose_r2SCAN_energy_is_eV": 1.98, "which_is": "Hf between the sites. Nearest to the guest are 6 O at 1.87 to 2.19 Å."}}, "path": {"about": "Structures and energies here are r²SCAN's as relaxed, before the final single points, and energies count from form A. A letter stands for all of a form's copies by symmetry, and a hop may be taken either way. Up to five of the lowest forms are listed, with those on the path. Other atoms than those named may lie well off their sites.", "forms": {"A": {"r2SCAN_energy_eV": 0.0, "is": "Hf on a site of Al, with a displaced Al atom 3.2 Å from it. Nearest to the guest are 6 O at 1.98 to 2.10 Å."}, "B": {"r2SCAN_energy_eV": 0.08, "is": "Hf on a site of Al, with a displaced Al atom 2.9 Å from it. Nearest to the guest are 6 O at 1.96 to 2.09 Å."}, "C": {"r2SCAN_energy_eV": 0.1, "is": "Hf on a site of Al, with a displaced Al atom 2.9 Å from it. Nearest to the guest are 6 O at 1.96 to 2.09 Å."}, "D": {"r2SCAN_energy_eV": 0.29, "is": "Hf on a site of Al, with a displaced Al atom 2.9 Å from it. Nearest to the guest are 6 O at 1.97 to 2.12 Å."}, "E": {"r2SCAN_energy_eV": 0.32, "is": "Hf on a site of Al, with a displaced Al atom 2.8 Å from it. Nearest to the guest are 6 O at 1.95 to 2.17 Å."}, "F": {"r2SCAN_energy_eV": 1.98, "is": "Hf between the sites. Nearest to the guest are 6 O at 1.87 to 2.19 Å."}, "G": {"r2SCAN_energy_eV": 1.98, "is": "Hf between the sites. Nearest to the guest are 6 O at 1.87 to 2.19 Å."}, "H": {"r2SCAN_energy_eV": 3.09, "is": "Hf between the sites. Nearest to the guest are 6 O at 1.97 to 2.16 Å."}}, "hops": [{"hop": 1, "between": ["G", "F"], "largest_moves": "Hf by 0.7 Å, O by 0.6 Å and O by 0.6 Å", "r2SCAN_energies_along_it_eV": [1.98, 2.03, 2.19, 2.03, 1.98]}, {"hop": 2, "between": ["G", "G"], "largest_moves": "Hf by 1.3 Å and La by 1.0 Å", "r2SCAN_energies_along_it_eV": [1.98, 2.06, 2.53, 3.06, 2.47, 2.04, 1.98]}, {"hop": 3, "between": ["G", "H"], "largest_moves": "O by 0.9 Å, Hf by 0.7 Å and O by 0.7 Å", "r2SCAN_energies_along_it_eV": [1.98, 2.04, 2.55, 3.2, 3.17, 3.16, 3.13, 3.09]}, {"hop": 4, "between": ["F", "H"], "largest_moves": "O by 0.9 Å, Hf by 0.7 Å and O by 0.7 Å", "r2SCAN_energies_along_it_eV": [1.98, 2.22, 3.2, 3.15, 3.09], "is_the_highest": true}], "a_sequence_of_hops_that_repeats": [1, 2, 3, 4], "at_the_highest_saddle": "Nearest to the guest are 5 O at 1.95 to 2.15 Å.", "r2SCAN_top_of_the_lowest_path_found_that_passes_through_A_as_relaxed_eV": 4.59}, "r2SCAN_as_relaxed_by_sites_in_the_supercell_eV": {"80": 3.25, "270": 3.19, "80, for the larger cell's form and saddle": 3.06}, "structures": {"about": "The cells are the host's r²SCAN ones. The atoms are those within 4.5 Å of the guest, in Å from it, as r²SCAN relaxed them. The saddle needn't lie beside the lowest form.", "space_group": "R-3c (167)", "conventional_cell_ang": [[5.368, 0.0, 0.0], [-2.684, 4.649, 0.0], [0.0, 0.0, 13.11]], "supercell_ang": [[-8.052, -4.649, 13.11], [-8.052, 4.649, -13.11], [0.0, -9.297, -13.11]], "lowest_form": ["Hf 0.00 0.00 0.00", "O 0.18 -1.59 -1.17", "O -1.28 0.95 -1.17", "O 1.53 0.88 -1.00", "O -1.55 -0.89 1.00", "O 0.08 1.43 1.53", "O 1.28 -0.65 1.53", "Al 1.41 0.81 2.71", "La -2.85 1.60 1.06", "La -0.04 -3.27 1.06", "La -0.02 -0.01 -3.44", "La -2.81 -1.62 -1.20", "La 2.78 -1.64 -1.24", "La -0.03 3.23 -1.24", "La -0.67 -0.38 3.48", "La 3.02 1.74 0.73", "Al -0.01 3.18 2.12", "Al 2.75 -1.60 2.12", "Al 0.00 -3.15 -2.26", "Al -2.73 1.57 -2.26", "Al 2.71 1.56 -2.32", "Al -2.90 -1.67 2.07", "O 3.91 -0.86 0.78", "O 1.21 3.82 0.79", "O 2.50 -3.11 1.06", "O -1.45 3.72 1.07", "O -3.94 0.80 -1.00", "O -1.27 -3.81 -1.00", "O 1.23 2.26 -3.26", "O 2.57 -0.07 -3.27", "O -1.42 -2.35 -3.23", "O -2.75 -0.05 -3.24", "O -1.41 -2.48 3.15", "O -2.86 0.02 3.16", "O 1.72 2.52 2.99", "O 3.05 0.22 3.00", "O -2.66 3.17 -1.25", "O 1.42 -3.89 -1.26", "O -1.28 2.37 3.43", "O 1.42 -2.30 3.43", "O 1.24 -2.39 -3.49", "O -1.46 2.29 -3.49", "O -2.88 -3.20 1.07", "O -4.22 -0.89 1.08", "O 2.84 3.18 -1.27", "O 4.18 0.87 -1.27"], "highest_saddle": ["Hf 0.00 0.00 0.00", "O 0.70 1.26 1.31", "O -1.13 0.21 -1.59", "O -1.74 0.65 0.84", "O 1.47 -1.20 0.97", "O 0.23 -1.91 -0.96", "O 0.26 2.26 -1.00", "Al -1.24 2.18 -0.06", "La -1.30 -1.89 1.41", "La 2.26 0.19 -1.49", "Al 1.85 0.18 2.26", "Al -1.00 -1.46 -2.36", "O 0.27 -0.55 3.23", "Al 1.67 -2.87 -0.04", "O -2.40 -2.11 -1.11", "O 0.52 -0.82 -3.38", "O 3.28 0.77 1.10", "O -1.21 3.34 1.16", "O -2.57 2.52 -1.03", "La -0.93 1.69 3.29", "O 3.01 -2.05 -1.17", "La -3.68 0.10 -1.18", "O 0.36 -3.77 1.09", "La 1.81 3.34 1.08", "La -0.98 1.72 -3.44", "O 3.02 2.42 -1.09", "O 1.66 1.67 -3.30", "O -2.42 -0.72 3.29", "O -3.71 -1.47 1.15", "O 1.98 1.64 3.39", "O -2.25 -0.77 -3.55", "Al 1.75 3.25 -2.25", "Al -3.75 0.10 2.22", "O 2.98 -0.84 3.25"]}, "notes_on_the_results": {"doubts": ["In r²SCAN a form with the displaced host atom further from the guest, or the host further rearranged, lies up to 0.5 eV below the lowest compact form. It isn't the zero here, so the barrier may be too low by that much, or the defect may break up before it travels."]}, "warnings_in_any_run_including_those_set_aside": {"cutoff_below_recommended": "The cutoff of 420 eV is below the recommended 500 eV.", "changed_orbitals": "An atom's p, d or f electrons moved to other orbitals or atoms between two SCF runs.", "neb_end_point": "The first end point is at least 0.202 eV higher than another geometry on the same side of the energy maximum, so the barrier from this end point is underestimated.", "barrier_in_doubt": "The path is highest at an end point, so it has no barrier, to the accuracy of force_tolerance.", "lost_moment": "An atom or the cell lost its initial magnetic moment."}, "run_times": ["a first look at one charge, with several r²SCAN relaxations side by side, in our DFT code (81 atoms): 233 s on 16 vCPUs (AMD EPYC).", "a stretch of the search, which is many r²SCAN relaxations and elastic bands, in our DFT code, 5 runs (81 to 271 atoms): 2,654 to 7,753 s each on 16 vCPUs (AMD EPYC).", "r²SCAN single point, in our DFT code, 2 runs (81 atoms): 17 to 38 s each on 16 vCPUs (AMD EPYC).", "r²SCAN single point, at the higher cutoff and on the finer mesh, in our DFT code, 6 runs (271 atoms): 83 to 128 s each on 16 vCPUs (AMD EPYC).", "relaxations in r²SCAN and then in HSE06, in our DFT code, 3 runs (81 atoms): 64 to 99 s each on 16 vCPUs (AMD EPYC).", "elastic bands in r²SCAN and then in HSE06, with their ends' relaxations, in our DFT code, 3 runs (81 atoms): 292 to 396 s each on 16 vCPUs (AMD EPYC).", "HSE06 single point, in our DFT code (81 atoms): 54 s on 16 vCPUs (AMD EPYC).", "r²SCAN single points that test a closed shell against spin-polarised states, in our DFT code, 3 runs (81 to 271 atoms): 40 to 222 s each on 16 vCPUs (AMD EPYC)."]}